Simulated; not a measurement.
{"material": "amorphous As₄₄Se₅₆", "family": "selector and phase-change alloys", "design": {"base": "Se", "second": "As", "second_percent": 44, "third": null, "third_percent": 0, "fourth": null, "fourth_percent": 0}, "nominal_atomic_percent": {"As": 44.0, "Se": 56.0}, "method": "One cell of this glass, which learned potentials quenched from the melt and DFT then relaxed. One cell's values scatter about the glass's. The melts were cooled under a load, which was chosen to bring six trial glasses near their measured densities. So fast a quench leaves more disorder than a real glass has, and the composition may really crystallise or unmix. VASP then calculated the cells in r²SCAN+rVV10 at one k-point, without spin. A cell counts as relaxed if no force is over 0.15 eV/Å. A learned potential proposes how the ions follow a strain or a field, and directions in which it slides are pinned. That can leave one cell's modulus a fifth too high. The moduli are Voigt's averages, an upper bound. Neighbours are counted within 0.4 Å of the sum of their covalent radii but not across four-membered rings, and their means are over the atoms. The mean bond length averages each kind of bond's median. The formation energy is from the elements' crystals and molecules, whose runs had their own cutoff and k-meshes, with no correction. The electrons' responses are plain r²SCAN's. The spectrum is of independent electrons on a finer mesh, with the empty bands raised by HSE06's shift. Tauc's line is fitted where α is 100,000 to 400,000 per cm. The index is at 1550 nm, from that spectrum alone. The index leaves out the defects' absorption, below the Tauc gap or under 0.25 eV in r²SCAN. A nearly gapless cell's index can be a fifth from the others'.", "check_against_measurements": {"summary": "Against measurements on chalcogenide films and glasses, this method's mean error, and its root-mean-square error in a change, were: density 3% low and 4% (32 cases, and 1 with no value); Young's modulus 14% low and 20% (32 cases); index 7% high and 11% (18 cases); dielectric constant κ 4% high and 24% (8 cases, and 2 with no value); Tauc gap 22% low and 29% (27 cases). Over amorphous materials of all sorts, they were 1% high and 2% for 50 bond lengths, and 1% high and 13% for 53 coordination numbers. Between like materials the Tauc gap did no better than predicting no change. There were too few cases to judge dielectric constant κ. No formation energy or thermal conductivity was compared.", "properties": {"density": {"bar": "met", "least_change_taken_as_resolved": "10%"}, "Young's modulus": {"bar": "missed, with an error in a change of 20%, against a bar of 13% and 44% for predicting no change", "least_change_taken_as_resolved": "22%"}, "refractive index": {"bar": "missed, with an error in a change of 11%, against a bar of 3.5% and 22% for predicting no change", "least_change_taken_as_resolved": "13%"}, "mean bond length": {"bar": "missed, with an error in a change of 2.7% among films, against a bar of 2% and 22% for predicting no change", "least_change_taken_as_resolved": "4%"}, "mean coordination number": {"bar": "missed, with an error in a change of 13% (15% among films), against a bar of 10% and 69% for predicting no change", "least_change_taken_as_resolved": "17%"}}, "failed": {"Tauc gap, between like materials": "an error in a change of 29%, against a bar of 9% and 24% for predicting no change"}}, "atoms_in_the_cell": {"As": 44, "Se": 56}, "density_g_per_cm3": 4.436, "youngs_modulus_gpa": 15.377, "mean_coordination": 2.44, "mean_bond_length_angstrom": 2.427, "formation_energy_ev_per_atom": -0.043, "static_dielectric_constant": 11.223, "refractive_index": 2.862, "tauc_gap_ev": 1.507, "bulk_modulus_gpa": 12.896, "shear_modulus_gpa": 5.908, "electronic_dielectric_constant": 7.792, "hse06_gap_between_levels_at_gamma_ev": 1.725, "failures": [], "structure_from_the_learned_potential": {"cubic_cell_side_angstrom": 14.154, "positions_angstrom": {"As": [[10.589, 5.48, 6.883], [6.653, 12.079, 3.105], [13.748, 6.67, 13.914], [4.492, 6.663, 9.06], [13.837, 4.848, 7.929], [13.185, 8.868, 10.688], [14.084, 14.118, 2.204], [9.713, 10.001, 12.199], [4.243, 0.621, 11.526], [10.125, 10.994, 3.917], [0.462, 8.25, 3.614], [10.628, 6.392, 12.541], [6.302, 12.308, 9.724], [3.065, 10.466, 13.964], [7.395, 4.524, 8.656], [7.24, 9.123, 9.522], [7.225, 5.426, 14.091], [3.436, 5.708, 11.893], [8.505, 14.117, 0.779], [13.844, 11.58, 4.926], [8.214, 1.941, 11.411], [1.206, 1.883, 8.03], [5.96, 9.831, 12.565], [10.254, 3.046, 7.06], [8.538, 7.977, 2.472], [1.414, 2.466, 12.737], [1.047, 7.488, 10.289], [11.494, 7.882, 5.204], [10.951, 1.219, 3.216], [4.791, 0.989, 9.107], [5.154, 1.989, 4.978], [6.405, 0.195, 2.161], [0.831, 8.913, 7.181], [11.651, 1.374, 10.048], [4.755, 7.084, 2.931], [4.677, 3.101, 0.027], [12.279, 12.178, 11.729], [12.515, 3.412, 0.426], [8.328, 6.404, 7.314], [12.28, 0.103, 6.796], [2.136, 5.325, 5.148], [5.972, 5.114, 3.82], [4.754, 12.212, 4.723], [2.889, 12.365, 1.413]], "Se": [[13.491, 1.471, 13.394], [14.117, 5.981, 4.301], [4.428, 12.925, 8.276], [13.956, 3.013, 6.346], [9.114, 10.219, 1.811], [9.152, 7.689, 9.192], [14.143, 13.997, 8.342], [4.207, 11.438, 12.05], [2.773, 1.673, 0.414], [10.649, 3.51, 9.388], [11.9, 11.929, 6.395], [7.857, 2.879, 6.971], [4.801, 2.964, 11.708], [11.381, 10.981, 13.64], [12.291, 8.768, 3.123], [0.404, 4.617, 0.771], [10.588, 11.228, 10.306], [12.816, 8.721, 8.32], [11.48, 6.835, 0.625], [7.785, 11.452, 12.642], [1.266, 11.242, 6.697], [9.212, 4.437, 13.12], [3.735, 5.356, 0.085], [1.862, 0.617, 11.13], [1.881, 5.793, 7.502], [0.515, 11.997, 1.273], [3.702, 0.215, 4.313], [10.515, 5.786, 4.505], [7.739, 11.109, 8.212], [1.117, 8.096, 1.353], [7.06, 1.034, 13.296], [0.397, 13.84, 4.621], [6.534, 8.411, 3.86], [0.374, 3.384, 9.73], [12.695, 2.813, 2.828], [2.34, 7.825, 12.285], [7.2, 0.422, 9.299], [11.816, 13.381, 2.115], [7.866, 7.759, 0.122], [5.149, 9.69, 0.684], [7.741, 4.794, 2.236], [5.731, 8.358, 7.853], [0.096, 10.97, 11.069], [2.239, 9.185, 9.085], [3.488, 7.343, 4.99], [10.535, 14.083, 8.499], [5.677, 6.464, 11.183], [12.496, 5.2, 11.766], [7.262, 1.497, 3.968], [8.422, 12.553, 4.665], [4.281, 3.473, 3.246], [9.605, 2.001, 1.396], [3.206, 10.97, 3.361], [10.197, 0.788, 11.913], [5.116, 4.626, 7.934], [9.456, 9.202, 5.403]]}}, "structure_relaxed_by_dft": {"cubic_cell_side_angstrom": 14.243, "positions_angstrom": {"As": [[10.624, 5.651, 6.988], [6.791, 12.067, 3.011], [13.447, 6.736, 13.77], [4.474, 6.691, 9.205], [13.956, 4.886, 7.831], [13.137, 9.06, 10.657], [0.033, 13.982, 2.119], [9.562, 10.236, 12.37], [4.337, 0.695, 11.566], [10.367, 10.931, 3.627], [0.762, 8.291, 3.607], [10.288, 6.373, 12.479], [6.277, 12.328, 9.631], [2.945, 10.361, 14.042], [7.449, 4.704, 8.707], [7.275, 9.254, 9.467], [7.165, 5.312, 0.056], [3.396, 5.753, 11.965], [8.655, 0.119, 0.979], [13.814, 11.714, 5.004], [8.44, 2.328, 11.807], [1.282, 1.945, 8.206], [6.0, 10.025, 12.583], [10.326, 3.206, 7.31], [8.619, 7.898, 2.535], [1.502, 2.549, 12.833], [0.926, 7.643, 10.293], [11.805, 7.791, 4.961], [11.364, 1.059, 3.291], [4.862, 0.98, 9.128], [5.078, 1.887, 5.039], [6.456, 0.145, 2.228], [0.828, 9.102, 7.198], [11.732, 1.51, 10.238], [4.808, 7.061, 2.997], [4.706, 3.148, 0.044], [12.195, 12.36, 11.731], [12.597, 3.301, 0.475], [8.304, 6.538, 7.229], [12.337, 0.195, 6.964], [2.288, 5.333, 5.313], [5.931, 5.038, 3.897], [4.996, 12.221, 4.775], [2.942, 12.156, 1.538]], "Se": [[13.669, 1.507, 13.405], [0.264, 5.95, 4.203], [4.278, 13.008, 8.387], [0.043, 3.021, 6.336], [9.239, 10.085, 1.653], [9.18, 7.824, 9.07], [0.0, 14.18, 8.467], [4.171, 11.528, 12.21], [2.804, 1.698, 0.418], [10.633, 3.654, 9.654], [11.884, 12.137, 6.462], [7.942, 2.968, 7.131], [4.914, 3.031, 11.822], [11.466, 11.01, 13.63], [12.621, 8.481, 2.83], [0.189, 4.846, 0.65], [10.364, 11.467, 10.429], [12.847, 8.835, 8.298], [11.159, 6.958, 0.388], [7.738, 11.703, 13.044], [1.193, 11.455, 6.747], [9.295, 4.242, 13.418], [3.714, 5.4, 0.069], [1.939, 0.773, 11.165], [1.846, 6.037, 7.586], [0.571, 11.729, 1.568], [3.722, 0.009, 4.359], [10.698, 5.663, 4.579], [7.642, 11.179, 8.021], [1.719, 8.097, 1.533], [7.242, 1.294, 13.621], [0.223, 13.978, 4.577], [6.65, 8.355, 3.91], [0.324, 3.536, 9.76], [13.058, 2.712, 2.791], [2.138, 7.784, 12.364], [7.195, 0.313, 9.339], [11.943, 13.484, 1.785], [7.794, 7.629, 0.133], [4.975, 9.258, 0.407], [7.728, 4.707, 2.325], [5.697, 8.348, 7.926], [14.152, 11.211, 10.92], [2.193, 9.338, 9.149], [3.591, 7.401, 5.078], [10.591, 0.082, 8.688], [5.622, 6.652, 11.329], [12.463, 5.545, 11.829], [7.221, 1.354, 4.165], [8.722, 12.555, 4.389], [4.257, 3.411, 3.266], [9.725, 2.081, 1.875], [3.474, 10.856, 3.499], [10.347, 0.98, 12.177], [5.127, 4.642, 8.088], [9.711, 9.089, 5.075]]}}, "run_times": ["melt and quench on a learned NEP in LAMMPS, and an anneal on PET-MAD-S 1.6, 6 runs (100 atoms): 860 to 1,856 s each on 4 vCPUs (AMD EPYC).", "r²SCAN+rVV10 relaxation in VASP, 6 runs (100 atoms): 531 to 1,775 s each on 16 vCPUs (AMD EPYC, Intel Xeon).", "r²SCAN response to a field in VASP, with no result: 99 s on 16 vCPUs (AMD EPYC).", "r²SCAN+rVV10 elastic constants in VASP, 6 runs (100 atoms): 519 to 1,074 s each on 16 vCPUs (AMD EPYC, Intel Xeon).", "HSE06 levels in VASP, 4 runs (100 atoms): 173 to 224 s each on 16 vCPUs (AMD EPYC, Intel Xeon).", "r²SCAN optical spectrum in VASP, 4 runs (100 atoms): 386 to 587 s each on 16 vCPUs (AMD EPYC, Intel Xeon).", "r²SCAN response to a field in VASP, 3 runs (100 atoms): 964 to 2,015 s each on 16 vCPUs (AMD EPYC, Intel Xeon).", "r²SCAN+rVV10 force constants in VASP, 3 runs (100 atoms): 445 to 616 s each on 16 vCPUs (AMD EPYC)."]}